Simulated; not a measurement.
{"formula": "LaAg2SnSi", "space_group": "I4mm", "property": "relaxed structure and formation energy", "method": {"name": "r²SCAN", "program": "dft", "known_error": "On alloys and other crystals with few anions or none in our tests, it missed measured formation enthalpies by 0.05 eV per atom and volumes by 1.5% on average. Its competing phases and elements may have used any of our builds. Put on one zero, their energies agreed within 0.13 meV per atom in nine of ten, but about one magnetic run in fifty ended in another state."}, "notes": ["A learned potential took the relaxation's first steps, and DFT finished it. No distortion of lower symmetry was looked for, except any that an order of spins or orbitals brings, so the crystal may be unstable against one.", "The values with spin–orbit coupling rest on a further run, with no atom moved. All the others leave it out.", "The hull is built from a list of measured and predicted phases of these elements, in the same method. Most of those were relaxed by a learned potential and then loosely by DFT, which in a few left the potential's cell as it was.", "In our tests the cohesive energies of 22 transition metals missed by 0.4 eV per atom on average, and a compound carries its elements' errors in proportion.", "The states at the Fermi level are averaged over about 0.1 eV.", "The formation energy is relative to double hcp La, fcc Ag, grey Sn and diamond Si.", "Our list of phases has no other structure of this formula, so none was compared.", "r²SCAN puts grey tin, the reference for Sn, about 0.1 eV per atom too far below white tin, the metal (against the real difference in Mehl et al., arXiv:2010.07168). So a metal's formation energy can be about 0.1 eV too high for each Sn atom, as our fit to measured intermetallics also finds, with a wide scatter. That changes its energy above the hull only where elemental Sn is a competing phase."], "values": {"formation_energy_eV_per_atom": -0.461, "energy_above_hull_meV_per_atom": 22, "cohesive_energy_eV_per_atom": 3.98, "band_gap_eV": 0.0, "states_at_fermi_level_per_eV_per_atom": 0.24, "unenhanced_sommerfeld_coefficient_mJ_per_K2_per_mol_of_atoms": 0.57, "density_g_per_cm3": 7.52, "volume_Å3_per_atom": 22.14, "magnetic_order": "none", "formation_energy_with_spin_orbit_eV_per_atom": -0.463, "band_gap_with_spin_orbit_eV": 0.0, "states_at_fermi_level_with_spin_orbit_per_eV_per_atom": 0.24, "dimensions_of_bonding": 3, "is_polar": true, "nearest_neighbours_Å": {"Ag–Si": 2.59, "Sn–Si": 2.59, "La–Si": 3.37}, "neighbours": {"La": "4 Si at 3.37 Å, 4 Sn at 3.40 Å and 8 Ag (4 at 3.41 and 4 at 3.76 Å)", "Ag": "2 Si at 2.59 Å, 2 Sn at 2.80 Å, 4 Ag at 3.13 Å and 4 La (2 at 3.41 and 2 at 3.76 Å)", "Sn": "1 Si at 2.59 Å, 4 Ag at 2.80 Å and 4 La at 3.40 Å", "Si": "1 Sn at 2.59 Å, 4 Ag at 2.59 Å and 4 La at 3.37 Å"}, "lowest_mixture_of_other_formulas": [{"formula": "LaAg2Si2", "space_group": "I4/mmm", "share_of_atoms": 0.5, "formation_energy_eV_per_atom": -0.491, "structure_is_from": "the Materials Project"}, {"formula": "LaAg2Sn2", "space_group": "I4/mmm", "share_of_atoms": 0.5, "formation_energy_eV_per_atom": -0.475, "structure_is_by_analogy": true}], "energy_above_that_mixture_meV_per_atom": 22}, "structure": {"cell": {"a": 4.429, "c": 11.287}, "sites": [["La", "2a", 0, 0, 0], ["Ag", "4b", 0, 0.5, 0.2303], ["Sn", "2a", 0, 0, 0.3816], ["Si", "2a", 0, 0, 0.611]], "relaxed_in": "r²SCAN", "before_relaxation": {"source": "a calculated one from the Open Quantum Materials Database", "space_group": "I4mm", "cell": {"a": 4.434, "c": 11.309}, "sites": [["La", "2a", 0, 0, 0], ["Ag", "4b", 0, 0.5, 0.2319], ["Sn", "2a", 0, 0, 0.3844], ["Si", "2a", 0, 0, 0.6136]]}}, "notes_on_the_results": {"notes": ["No lower state came from starting with parallel spins."]}, "run_times": {"relaxation_and_ground_state": ["The learned potential PET-MAD, first guess at the structure, which DFT may not use (5 atoms): 13 s on 4 vCPUs (AMD EPYC).", "r²SCAN single point, 5 runs (5 atoms): from 7 s (288 k-points, light settings) to 12 s (864 k-points) on 4 vCPUs (AMD EPYC), summing to 48 s.", "r²SCAN relaxation (5 atoms, 400 k-points, 5 steps): 14 s on 4 vCPUs (AMD EPYC).", "r²SCAN single point with band energies (5 atoms, 400 k-points, bands at 184 k-points): 16 s on 4 vCPUs (AMD EPYC).", "r²SCAN single point with density of states (5 atoms, 243 k-points, 1,944-point k-mesh for the density of states): 18 s on 4 vCPUs (AMD EPYC).", "r²SCAN+SOC single point with density of states (5 atoms, 243 k-points, 1,944-point k-mesh for the density of states): 17 s on 16 vCPUs (AMD EPYC).", "Together these used 12 vCPU-minutes."]}}